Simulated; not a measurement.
{"formula": "Mg8Au3Sn2", "space_group": "Cmmm", "property": "plasma frequency and Fermi velocity", "method": {"name": "r²SCAN", "program": "The DFT code and BoltzTraP2 26.3.1", "known_error": "In our tests on 28 metals, its plasma frequencies missed the measured ones by 13% in the median and were mostly too high, most of all in the magnets Fe and FeSn, at 1.7 and 2.6 times the measured."}, "notes": ["BoltzTraP2 interpolated the bands from 848 irreducible k-points. The sums over the Fermi surface are at 300 K, without spin–orbit coupling. The plasma frequency is Drude's, unscreened. All electrons are taken to have one mean free path λ, which isn't calculated. Correlations that make electrons heavier are left out."], "values": {"plasma_frequency_eV": 4.12, "rms_fermi_velocity_1e5_m_per_s": 7.94, "resistivity_times_mean_free_path_1e-16_ohm_m2": 24.0, "lowest_plasma_frequency_eV": 3.46, "highest_plasma_frequency_eV": 4.44, "resistivity_times_mean_free_path_along_best_axis_1e-16_ohm_m2": 20.5, "resistivity_times_mean_free_path_along_worst_axis_1e-16_ohm_m2": 32.5}, "structure": {"cell": {"a": 9.21, "b": 13.65, "c": 4.606}, "sites": [["Mg", "4i", 0, 0.1131, 0], ["Mg", "4i", 0, 0.3758, 0], ["Mg", "8q", 0.2485, 0.3808, 0.5], ["Au", "2c", 0.5, 0, 0.5], ["Au", "4g", 0.2535, 0, 0], ["Sn", "4j", 0, 0.2422, 0.5]], "relaxed_in": "r²SCAN", "starting_structure": "a calculated one from the Alexandria database"}, "ground_state": {"method": "r²SCAN", "program": "dft", "energy_above_hull_meV_per_atom": 61, "magnetic_order": "none"}, "notes_on_the_results": {"notes": ["The plasma frequency is 4.44 eV along c, 4.40 along b and 3.46 along a, with a root mean square of 4.12. On their own k-mesh, these sums have 0.23 states per eV and atom at the Fermi level.", "The resistivity times λ is 20.5 × 10⁻¹⁶ Ω m² along c, 22.1 along b and 32.5 along a, with a harmonic mean of 24.0."]}, "run_times": {"this_property": ["r²SCAN single point with band energies, 7 runs (13 atoms, 144 k-points): from 10 s (bands at 54 k-points) to 87 s (bands at 320 k-points) on 16 vCPUs, summing to 4.0 min.", "BoltzTraP2, band interpolation and Boltzmann transport, 4 runs (13 atoms, 7 bands): from 6 s (54 irreducible k-points) to 16 s (848 irreducible k-points) on 4 vCPUs (AMD EPYC), summing to 44 s.", "Together these used 67 vCPU-minutes."]}}